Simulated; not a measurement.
{"formula": "Ti2TaB6", "space_group": "P6/mmm", "property": "relaxed structure and formation energy", "method": {"name": "r²SCAN", "program": "dft", "known_error": "On alloys and other crystals with few anions or none in our tests, it missed measured formation enthalpies by 0.05 eV per atom and volumes by 1.5% on average. Its competing phases and elements may have used one too. Put on one zero, their energies agreed within 0.13 meV per atom in nine of ten, but about one magnetic run in fifty ended in another state."}, "notes": ["A learned potential took the relaxation's first steps, and DFT finished it. No distortion of lower symmetry was looked for, except any that an order of spins or orbitals brings, so the crystal may be unstable against one.", "The values with spin–orbit coupling rest on a further run, with no atom moved. All the others leave it out.", "The hull is built from a list of measured and predicted phases of these elements, in the same method. Most of those were relaxed by a learned potential and then loosely by DFT, which in a few left the potential's cell as it was.", "In our tests the cohesive energies of 22 transition metals missed by 0.4 eV per atom on average, and a compound carries its elements' errors in proportion.", "The states at the Fermi level are averaged over about 0.1 eV.", "The formation energy is relative to ω-Ti (lower in r²SCAN than its usual form), bcc Ta and α-rhombohedral B.", "Our list of phases has no other structure of this formula, so none was compared."], "values": {"formation_energy_eV_per_atom": -1.007, "energy_above_hull_meV_per_atom": 0, "cohesive_energy_eV_per_atom": 7.06, "band_gap_eV": 0.0, "states_at_fermi_level_per_eV_per_atom": 0.22, "unenhanced_sommerfeld_coefficient_mJ_per_K2_per_mol_of_atoms": 0.51, "density_g_per_cm3": 7.23, "volume_Å3_per_atom": 8.71, "magnetic_order": "none", "formation_energy_with_spin_orbit_eV_per_atom": -1.005, "band_gap_with_spin_orbit_eV": 0.0, "states_at_fermi_level_with_spin_orbit_per_eV_per_atom": 0.22, "dimensions_of_bonding": 3, "is_polar": false, "nearest_neighbours_Å": {"B–B": 1.74, "Ti–B": 2.39, "Ta–B": 2.4}, "neighbours": {"Ti": "12 B at 2.39 Å, 5 Ti (3 at 3.05 and 2 at 3.25 Å) and 3 Ta at 3.05 Å", "Ta": "12 B at 2.40 Å, 6 Ti at 3.05 Å and 2 Ta at 3.25 Å", "B": "3 B (1 at 1.74 and 2 at 1.77 Å), 4 Ti at 2.39 Å and 2 Ta at 2.40 Å"}, "lowest_mixture_of_other_formulas": [{"formula": "TiTaB4", "space_group": "Immm", "share_of_atoms": 0.667, "formation_energy_eV_per_atom": -0.938, "structure_is_from": "Alexandria"}, {"formula": "TiB2", "space_group": "P6/mmm", "share_of_atoms": 0.333, "formation_energy_eV_per_atom": -1.115, "structure_is_from": "the Materials Project"}], "energy_above_that_mixture_meV_per_atom": -11}, "structure": {"cell": {"a": 5.281, "c": 3.247}, "sites": [["Ti", "2c", "1/3", "2/3", 0], ["Ta", "1a", 0, 0, 0], ["B", "6k", 0.3356, 0, 0.5]], "relaxed_in": "r²SCAN", "before_relaxation": {"source": "a calculated one from the Alexandria database", "space_group": "P6/mmm", "cell": {"a": 5.305, "c": 3.245}, "sites": [["Ti", "2c", "1/3", "2/3", 0], ["Ta", "1a", 0, 0, 0], ["B", "6k", 0.3358, 0, 0.5]]}}, "notes_on_the_results": {"notes": ["The relaxed crystal is itself among the listed phases, one from Alexandria.", "No lower state came from starting with parallel spins."]}, "run_times": {"relaxation_and_ground_state": ["The learned potential PET-MAD, first guess at the structure, which DFT may not use (9 atoms): 9 s on 4 vCPUs (AMD EPYC).", "r²SCAN single point, 5 runs (9 atoms): from 8 s (175 k-points, spin-polarised) to 14 s (539 k-points, spin-polarised, light settings) on 4 vCPUs, summing to 53 s.", "r²SCAN relaxation (9 atoms, 588 k-points, 5 steps): 7 s on 4 vCPUs (Intel Xeon).", "r²SCAN single point with band energies (9 atoms, 768 k-points, bands at 232 k-points): 11 s on 4 vCPUs (AMD EPYC).", "r²SCAN single point with density of states (9 atoms, 324 k-points, 2,592-point k-mesh for the density of states): 10 s on 4 vCPUs (AMD EPYC).", "r²SCAN+SOC single point with density of states (9 atoms, 324 k-points, 2,592-point k-mesh for the density of states): 10 s on 16 vCPUs (AMD EPYC).", "Together these used 8.7 vCPU-minutes."]}}